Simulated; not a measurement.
{"formula": "MgMnRhCu", "space_group": "I-4m2", "property": "relaxed structure and formation energy", "method": {"name": "r²SCAN", "program": "dft", "known_error": "On magnetic metals in our tests, it missed measured formation enthalpies by 0.08 eV per atom and volumes by 2% on average. Its competing phases and elements may have used any of our builds. Put on one zero, their energies agreed within 0.13 meV per atom in nine of ten, but about one magnetic run in fifty ended in another state."}, "notes": ["A learned potential took the relaxation's first steps, and DFT finished it. No distortion of lower symmetry was looked for, except any that an order of spins or orbitals brings, so the crystal may be unstable against one.", "The hull is built from a list of measured and predicted phases of these elements, in the same method. Most of those were relaxed by a learned potential and then loosely by DFT, which in a few left the potential's cell as it was.", "In our tests the cohesive energies of 22 transition metals missed by 0.4 eV per atom on average, and a compound carries its elements' errors in proportion.", "The states at the Fermi level are averaged over about 0.1 eV.", "Our list of phases has no other structure of this formula, so none was compared.", "r²SCAN can give a metal moments that are too large, or that the real one lacks, and can choose the wrong order."], "caution": "Some of these results are doubtful; see the notes after them.", "structure": {"cell": {"a": 4.079, "c": 6.776}, "sites": [["Mg", "2a", 0, 0, 0], ["Mn", "2b", 0, 0, 0.5], ["Rh", "2c", 0, 0.5, 0.25], ["Cu", "2d", 0, 0.5, 0.75]], "relaxed_in": "r²SCAN", "before_relaxation": {"source": "a calculated one from the Alexandria database", "space_group": "F-43m", "cell": {"a": 6.137}, "sites": [["Mg", "4a", 0, 0, 0], ["Mn", "4b", 0.5, 0.5, 0.5], ["Rh", "4c", 0.25, 0.25, 0.25], ["Cu", "4d", 0.75, 0.75, 0.75]]}}, "values": {"formation_energy_eV_per_atom": -0.296, "energy_above_hull_meV_per_atom": 39, "cohesive_energy_eV_per_atom": 3.87, "band_gap_eV": 0.0, "states_at_fermi_level_per_eV_per_atom": 0.26, "unenhanced_sommerfeld_coefficient_mJ_per_K2_per_mol_of_atoms": 0.6, "density_g_per_cm3": 7.24, "volume_Å3_per_atom": 14.1, "magnetic_order": "antiferromagnetic", "kind_of_order_is_decided_in_this_method": true, "net_moment_μB_per_formula_unit": 0.0, "dimensions_of_bonding": 3, "is_polar": false, "nearest_neighbours_Å": {"Mg–Cu": 2.65, "Mg–Rh": 2.65, "Mn–Rh": 2.65}, "neighbours": {"Mg": "4 Rh at 2.65 Å, 4 Cu at 2.65 Å and 4 Mn at 2.88 Å [cuboctahedron]", "Mn": "4 Rh at 2.65 Å, 4 Cu at 2.65 Å and 4 Mg at 2.88 Å [cuboctahedron]", "Rh": "4 Mg at 2.65 Å, 4 Mn at 2.65 Å and 4 Cu at 2.88 Å [cuboctahedron]", "Cu": "4 Mg at 2.65 Å, 4 Mn at 2.65 Å and 4 Rh at 2.88 Å [cuboctahedron]"}, "lowest_mixture_of_other_formulas": [{"formula": "Mn2RhCu", "space_group": "I4/mmm", "share_of_atoms": 0.5, "formation_energy_eV_per_atom": -0.331, "structure_is_from": "our own calculations"}, {"formula": "Mg3Rh2Cu", "space_group": "Cmmm", "share_of_atoms": 0.25, "formation_energy_eV_per_atom": -0.401, "structure_is_from": "Alexandria"}, {"formula": "MgCu2", "space_group": "Fd-3m", "share_of_atoms": 0.125, "formation_energy_eV_per_atom": -0.126, "structure_is_from": "the Materials Project"}, {"formula": "Mg2Rh", "space_group": "I4/mmm", "share_of_atoms": 0.125, "formation_energy_eV_per_atom": -0.429, "structure_is_from": "the Materials Project"}], "energy_above_that_mixture_meV_per_atom": 39}, "notes_on_the_results": {"notes": ["The crystal's relaxation began in space group F-43m with 4 atoms in the primitive cell, and didn't keep that symmetry.", "The formation energy is relative to hcp Mg, antiferromagnetic δ-Mn (lower in r²SCAN than its usual form), fcc Rh and fcc Cu.", "Against the structure on which the magnetic orders were first compared, the lowest one's relaxation strains the crystal by up to 10.5%.", "Its electrons could fill whole bands, but these overlap the next by at least 1.11 eV."]}, "run_times": {"relaxation_and_ground_state": ["The learned potential PET-OMat, first guess at the structure, which DFT may not use (4 atoms): 9 s on 4 vCPUs (AMD EPYC).", "r²SCAN single point, 10 runs (spin-polarised): from 6 s (4 atoms, 6×6×6 k-mesh) to 41 s (8 atoms, 768 k-points) on 4 vCPUs, summing to 3.2 min.", "r²SCAN single point, 2 runs (16 atoms, 256 k-points, spin-polarised, light settings): 12 to 29 s each on 16 vCPUs (AMD EPYC).", "r²SCAN relaxation (4 atoms, 9×9×9 k-mesh, spin-polarised, 4 steps): 11 s on 4 vCPUs (Intel Xeon).", "r²SCAN relaxation, 7 runs (spin-polarised): from 12 s (8 atoms, 768 k-points, 5 steps) to 18 s (8 atoms, 720 k-points, 6 steps) on 16 vCPUs, summing to 1.8 min.", "r²SCAN single point with band energies (8 atoms, 720 k-points, bands at 193 k-points, spin-polarised): 19 s on 16 vCPUs (AMD EPYC).", "Together these used 59 vCPU-minutes."]}}